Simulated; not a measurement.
{"formula": "Hf2TiPd4Sb4", "space_group": "I-42m", "property": "band gap", "method": {"name": "HSE06, without phonons or spin–orbit coupling, but for the values that name the coupling", "program": "dft", "known_error": "In our tests on nine compounds of Pd, Pt or Ir without moments, none an oxide, fluoride or chloride, HSE06 missed the measured gap by 0.3 eV on average, either way."}, "notes": ["The change that spin–orbit coupling makes to the gap is from HSE06 made self-consistent with it.", "Coordinates of k are in the reciprocal axes of the conventional cell."], "structure": {"cell": {"a": 6.278, "c": 12.354}, "sites": [["Hf", "4d", 0, 0.5, 0.25], ["Ti", "2a", 0, 0, 0], ["Pd", "8i", 0.2343, 0.2343, 0.1268], ["Sb", "4c", 0, 0.5, 0], ["Sb", "4e", 0, 0, 0.2635]], "relaxed_in": "r²SCAN", "starting_structure": "a calculated one from the Open Quantum Materials Database"}, "values": {"band_gap_eV": 0.82, "gap_type": "indirect", "valence_top_at": "zone-boundary point k = (0.5, 0.5, 0)", "conduction_bottom_at": "zone-boundary point k = (0, 0, 1)", "least_direct_gap_eV": 1.07, "least_direct_gap_at": "Γ", "band_gap_with_spin_orbit_eV": 0.84, "least_direct_gap_with_spin_orbit_eV": 1.04}, "ground_state": {"method": "r²SCAN", "program": "dft", "energy_above_hull_meV_per_atom": 4, "band_gap_eV": 0.7, "band_gap_with_spin_orbit_eV": 0.71, "magnetic_order": "none"}, "run_times": {"this_property": ["HSE06 single point with band energies (11 atoms, 75 k-points, bands at 5 k-points): 96 s on 16 vCPUs (AMD EPYC).", "HSE06 single point (11 atoms, 16 k-points): 15 s on 16 vCPUs (AMD EPYC).", "HSE06+SOC single point (11 atoms, 16 k-points): 1.8 min on 16 vCPUs (AMD EPYC).", "Together these used 58 vCPU-minutes."]}}